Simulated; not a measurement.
{"formula": "Sr2BN2H", "space_group": "Pnma", "property": "electric field gradients and quadrupole couplings", "method": {"name": "r²SCAN", "program": "dft", "known_error": "In our tests on 74 crystals, 83 quadrupole couplings of various elements lay typically 10% from the measured ones, and within 25% four times in five, though small ones can be far off."}, "notes": ["The gradients are for atoms at rest. Vzz is the tensor's principal value of largest size. A coupling is the size of eQVzz/h, for the isotope's tabulated quadrupole moment Q (Stone, IAEA, INDC(NDS)-0833, 2021). A site's number counts its element's sites in the structure's order.", "Our tests had no ²H, and no ¹⁴N in a molecule. Where water or a CH₃, NH₃ or NH₄ group turns, a measured coupling is an average, and can be far smaller.", "The remaining notes are on the crystal's structure and ground state.", "The gap in r²SCAN is typically 20 to 30% too narrow, by our tests."], "caution": "Some of these results are doubtful; see the notes after them.", "values": {"sites": {"Sr1": {"Vzz_1e21_V_per_m2": 3.07, "asymmetry": 0.97, "isotope": "87Sr", "quadrupole_coupling_size_MHz": 22.6, "highest_NQR_line_MHz": 3.47}, "Sr2": {"Vzz_1e21_V_per_m2": 4.53, "asymmetry": 0.74, "isotope": "87Sr", "quadrupole_coupling_size_MHz": 33.4, "highest_NQR_line_MHz": 5.31}, "B": {"Vzz_1e21_V_per_m2": -3.45, "asymmetry": 0.01, "Vzz_axis": "towards a neighbouring N", "isotope": "11B", "quadrupole_coupling_size_MHz": 3.38, "highest_NQR_line_MHz": 1.69}, "N1": {"Vzz_1e21_V_per_m2": -0.76, "asymmetry": 0.25, "isotope": "14N", "quadrupole_coupling_size_MHz": 0.377, "highest_NQR_line_MHz": 0.307}, "N2": {"Vzz_1e21_V_per_m2": -1.6, "asymmetry": 0.15, "isotope": "14N", "quadrupole_coupling_size_MHz": 0.793, "highest_NQR_line_MHz": 0.625}, "H": {"Vzz_1e21_V_per_m2": 0.055, "asymmetry": 0.77, "isotope": "2H", "quadrupole_coupling_size_MHz": 0.0038, "highest_NQR_line_MHz": 0.0036}}}, "structure": {"cell": {"a": 9.897, "b": 3.913, "c": 10.193}, "sites": [["Sr", "4c", 0.0275, 0.25, 0.1609], ["Sr", "4c", 0.1784, 0.25, 0.5176], ["B", "4c", 0.2272, 0.25, 0.8262], ["N", "4c", 0.1458, 0.25, 0.9323], ["N", "4c", 0.3165, 0.25, 0.7287], ["H", "4c", 0.4535, 0.25, 0.0999]], "relaxed_in": "r²SCAN", "starting_structure": "a guess, made by putting other elements into another crystal's structure, and relaxing or resizing it with learned potentials"}, "ground_state": {"method": "r²SCAN", "program": "dft", "energy_above_hull_meV_per_atom": 0, "magnetic_order": "none"}, "notes_on_the_results": {"notes": ["Among the atoms of B, Vzz lies along 2 different directions.", "By Löwdin's projections, B's p orbital along the axis of Vzz holds 0.81 electrons, and the two across it 0.69 each on average. These counts move charge from anions to cations, so they compare only between sites with like neighbours, and to about 0.03 electron. In our tests an imbalance of under 0.2 electron followed the gradient poorly.", "Where the asymmetry is near 1, Vzz's sign and axis say little."]}, "run_times": {"this_property": ["r²SCAN single point with electric field gradients (24 atoms, 96 k-points): 28 s on 4 vCPUs (Intel Xeon).", "r²SCAN single point (24 atoms, 96 k-points): 51 s on 4 vCPUs (Intel Xeon).", "Together these used 5.3 vCPU-minutes."]}}